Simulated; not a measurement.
{"property": "segregation of a dopant, solute or vacancy to a planar fault", "host": "Cu", "host_structure": "fcc", "fault": "intrinsic stacking fault on (1 1 1)", "guest": "Fe on a site of Cu", "series": ["Guests on sites of Cu at the intrinsic stacking fault on (1 1 1) in fcc Cu"], "definition": "A segregation energy is that of the cell with the guest at a site, less that with it at the reference, 11.4 Å from the fault's middle. A negative one means that the fault binds the guest.", "method": "r²SCAN, with plane waves and PAW, in a fixed periodic cell of 132 sites, in which the faults lie 23 Å apart and the guest 8.8 Å from its images. The learned potential PET-MAD, which knows no charge, relaxed 15 starts, with the guest or its neighbours pushed off each site. r²SCAN relaxed every atom, from each ideal site, keeping each start's symmetry. The plane waves faded out smoothly about a cutoff of 510 eV, with Gaussian smearing of 0.2 eV, and energies are taken to zero width. It was relaxed on 4×4×1 k-points, and its energy is on 7×7×2. The DFT code's search for lower electronic states ran on each final structure, on the coarser mesh, and included magnetic ones. PBEsol and RPBE repeated the main sites as single points on r²SCAN's structures, at 390 and 390 eV. The structures were scaled by 0.997 for PBEsol and 1.027 for RPBE, which brings the pure host to that functional's own volume. There is no spin–orbit coupling, and no vibration or temperature. Neighbours are listed out to 3.08 Å, or to 1.22 times the nearest one's distance if that is more.", "known_errors": "No segregation energy has been checked directly. The changes that they imply in an intrinsic fault's energy missed their check against four measured alloys of Cu and Ag, with 5 to 10% of solute: all fell, as measured, but the median error was 75% (8 mJ/m²), and the three of Cu fell too far. Wider or longer cells, or denser k-meshes, moved the energies of ten substitutional solutes in nonmagnetic elemental metals by 0.005 eV (5%) on average, and at most by 0.02. Larger cells weren't tried in compounds. A search with three times the starts and no symmetry changed one of 13 cases drawn at random, none of them an interstitial, by over 0.01 eV. That was Ni in TiN, by 0.06, which can leave its site in several directions. A metal's expansion is an estimate, corrected by the finer mesh's stress and a guessed stiffness, and can differ by 0.05 Å from its relaxed structure's.", "doubts": ["Some of these results are doubtful; see the notes after them."], "segregation_energy_on_the_site_nearest_the_fault's_middle_eV": {"r2SCAN": 0.033, "PBEsol": 0.046, "RPBE": 0.047}, "agreement": "The methods agree on the sign. They span 0.014, or 33% of their mean size.", "lowest_site_near_the_fault": {"height_ang": -3.1, "segregation_energy_eV": {"r2SCAN": -0.004, "PBEsol": -0.004, "RPBE": -0.002}}, "sites": [{"height_ang": -1.04, "segregation_energy_eV": {"r2SCAN": 0.033, "PBEsol": 0.046, "RPBE": 0.047}, "r2SCAN": {"without_the_guest": {"stacking": "hexagonal", "neighbours_ang": "9 Cu at 2.529, 3 Cu at 2.535", "bader_charge_e": 0.0}, "neighbours_ang": "6 Cu at 2.532, 6 Cu at 2.551", "move_off_the_site_ang": 0.0, "bader_charge_e": 0.43, "moment_muB": 2.98}}, {"height_ang": -3.1, "segregation_energy_eV": {"r2SCAN": -0.004, "PBEsol": -0.004, "RPBE": -0.002}, "r2SCAN": {"without_the_guest": {"stacking": "cubic", "neighbours_ang": "12 Cu at 2.528", "bader_charge_e": 0.0}, "neighbours_ang": "6 Cu at 2.533, 6 Cu at 2.541", "move_off_the_site_ang": 0.0, "bader_charge_e": 0.43, "moment_muB": 2.97, "segregation_on_the_coarser_mesh_eV": 0.001}}, {"height_ang": -5.17, "segregation_energy_eV": {"r2SCAN": -0.003}, "r2SCAN": {"without_the_guest": {"stacking": "cubic", "neighbours_ang": "12 Cu at 2.528", "bader_charge_e": 0.0}, "neighbours_ang": "6 Cu at 2.534, 6 Cu at 2.540", "move_off_the_site_ang": 0.0, "bader_charge_e": 0.43, "moment_muB": 2.96, "segregation_on_the_coarser_mesh_eV": 0.003}}, {"height_ang": -9.3, "segregation_energy_eV": {"r2SCAN": -0.001}, "r2SCAN": {"without_the_guest": {"stacking": "cubic", "neighbours_ang": "12 Cu at 2.528", "bader_charge_e": 0.0}, "neighbours_ang": "6 Cu at 2.534, 6 Cu at 2.540", "move_off_the_site_ang": 0.0, "bader_charge_e": 0.43, "moment_muB": 2.96, "segregation_on_the_coarser_mesh_eV": -0.001}}, {"height_ang": 11.36, "role": "the reference", "stands_at_eV": 0.0, "r2SCAN": {"without_the_guest": {"stacking": "cubic", "neighbours_ang": "12 Cu at 2.528", "bader_charge_e": 0.0}, "neighbours_ang": "6 Cu at 2.535, 6 Cu at 2.540", "move_off_the_site_ang": 0.0, "bader_charge_e": 0.42, "moment_muB": 2.96}}], "change_in_the_fault's_energy_for_each_percent_of_those_sites_mJ_per_m2": {"about": "It's an estimate for dilute guests spread at random, with no segregation. One part sums the energies on the 6 atomic planes of Cu nearest the fault, and is uncertain by about 0.9, from the reference alone. The other is from the fault's own stress, as each per cent changes the lattice by +0.039%, taken as alike along all axes.", "r2SCAN": 1.6, "its_parts": {"from_the_sites": 1.5, "from_the_lattice": 0.1}}, "relaxation_volume_at_the_reference_from_the_cell's_pressure_r2SCAN_ang3": 1.4, "clean_fault_r2SCAN": {"energy_mJ_per_m2": 50.4, "expansion_along_the_normal_ang": 0.01, "volume_for_each_site_ang3": 11.43}, "perfect_crystal_r2SCAN": {"space_group": "Fm-3m (225)", "unstrained_cell_to_which_the_indices_refer": {"a_ang": 3.576, "b_ang": 3.576, "c_ang": 3.576, "alpha": 90.0, "beta": 90.0, "gamma": 90.0}, "bulk_modulus_at_fixed_shape_and_sites_GPa": 162}, "structures_r2SCAN": {"about": "The atoms are those nearest the guest, in Å from it, with z along the fault's normal.", "cell_ang": [[7.585, -4.379, 0.0], [0.0, 8.759, 0.0], [0.0, 0.0, 22.719]], "at_a_height_of_-1.04_ang": ["Fe 0.000 0.000 0.000", "Cu 1.269 2.191 -0.004", "Cu 2.532 0.004 -0.004", "Cu -1.263 -2.195 -0.004", "Cu 1.263 -2.195 -0.004", "Cu -2.532 0.004 -0.004", "Cu -1.269 2.191 -0.004", "Cu 1.268 0.732 -2.090", "Cu 1.268 0.732 2.088", "Cu 0.000 -1.464 -2.090", "Cu 0.000 -1.464 2.088", "Cu -1.268 0.732 -2.090", "Cu -1.268 0.732 2.088", "Cu -2.524 -1.457 -2.072", "Cu 2.524 -1.457 -2.072", "Cu 0.000 2.915 -2.072", "Cu -2.526 -1.458 2.072", "Cu 2.526 -1.458 2.072", "Cu 0.000 2.916 2.072", "Cu 0.000 0.000 4.151", "Cu -3.790 -2.188 -0.004", "Cu 0.000 4.376 -0.004", "Cu 3.790 -2.188 -0.004", "Cu 1.264 -3.652 2.073", "Cu -2.531 2.920 2.073", "Cu 1.263 -3.653 -2.074", "Cu -2.532 2.920 -2.074", "Cu -1.265 -0.731 -4.146", "Cu 0.000 1.461 -4.146", "Cu 1.265 -0.731 -4.146"], "at_the_reference": ["Fe 0.000 0.000 0.000", "Cu 1.270 0.733 -2.067", "Cu -1.270 -0.733 2.067", "Cu 1.270 -0.733 2.067", "Cu 0.000 -1.467 -2.067", "Cu 0.000 1.467 2.067", "Cu -1.270 0.733 -2.067", "Cu 1.270 2.199 0.000", "Cu 2.540 0.000 0.000", "Cu -1.270 -2.199 0.000", "Cu 1.270 -2.199 0.000", "Cu -2.540 0.000 0.000", "Cu -1.270 2.199 0.000", "Cu 2.527 1.459 2.065", "Cu -2.527 -1.459 -2.065", "Cu 0.000 -2.918 2.065", "Cu 2.527 -1.459 -2.065", "Cu -2.527 1.459 2.065", "Cu 0.000 2.918 -2.065", "Cu 1.264 0.729 4.129", "Cu 3.793 2.190 0.000", "Cu -1.264 -0.729 -4.129", "Cu 0.000 -1.459 4.129", "Cu 1.264 -0.729 -4.129", "Cu 0.000 4.379 0.000", "Cu 3.793 -2.190 0.000", "Cu -1.264 0.729 4.129", "Cu 0.000 1.459 -4.129", "Cu 2.532 -2.922 2.067", "Cu 1.264 -3.654 -2.067"]}, "notes_on_the_results": {"doubts": ["In r²SCAN the DFT code warned of lowered_symmetry."]}, "run_times": ["r²SCAN relaxation of the perfect crystal, in the DFT code (1 atoms): 12 s on 8 vCPUs (AMD EPYC).", "r²SCAN relaxation of a fault, with single points of it and of the perfect crystal, in the DFT code (11 atoms): 221 s on 16 vCPUs (AMD EPYC).", "a search of a guest's sites and forms on the learned potential PET-MAD (132 atoms): 52 s on 16 vCPUs (AMD EPYC).", "r²SCAN runs of the wide cell without a guest, in the DFT code, 2 runs (132 atoms): 49 to 160 s each on 16 vCPUs (AMD EPYC).", "r²SCAN relaxation and single point of a guest at one site, in the DFT code, 4 runs (132 atoms): 754 to 1,578 s each on 16 vCPUs (AMD EPYC).", "r²SCAN relaxation and single point of a guest at one site, in the DFT code (132 atoms): 1,222 s on 32 vCPUs (AMD EPYC).", "PBEsol search for the perfect crystal's volume, in the DFT code (1 atoms): 4 s on 8 vCPUs (AMD EPYC).", "PBEsol single points on r²SCAN's structures, in the DFT code, 3 runs (132 atoms): 305 to 552 s each on 16 vCPUs (AMD EPYC).", "RPBE search for the perfect crystal's volume, in the DFT code (1 atoms): 6 s on 8 vCPUs (AMD EPYC).", "RPBE single points on r²SCAN's structures, in the DFT code, 3 runs (132 atoms): 409 to 461 s each on 16 vCPUs (AMD EPYC)."]}